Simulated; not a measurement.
{"formula": "Sc6CoNi2", "space_group": "Immm", "property": "orbital make-up of the electronic states", "method": {"name": "r²SCAN, with Löwdin's projections of the states", "program": "our DFT code", "known_error": "In our tests on 61 crystals, our DFT code and VASP agreed within 0.05 eV on a centre and 1 point on a share nine times in ten, but another choice of orbitals often changes a share by 10 to 60% of itself, and typically moves a centre by 0.1 eV, or by 0.3 for an early metal's d and 0.7 for a metal's p."}, "notes": ["Our DFT code projects the states on free atoms' orbitals, made orthogonal by Löwdin's method, and our own script averages over energy, so counts and shares are approximate.", "A shell's centre is the mean energy of the middle 80% of its filled states, over all its element's atoms, and its marks are the means around their 10% and 90% points. Its count includes its share of the bonds, so a formally empty shell has one too.", "Energies are from the Fermi level, and states are counted down to −12 eV, or −17 for Sc 3d. A shell may have gaps between its marks, so its centre is a mean and needn't be a level. Weight in a distant band can pull a mark far out, and the centre too.", "Densities of states are of both spins, and are converged to about 5%, except beside narrow peaks and in dips. Those at the Fermi level are averaged over about 0.1 eV, so beside a steep edge they take in its tail.", "The rest of the states lies in shells that aren't named, such as most elements' outer s, or in no orbital, as between the atoms. Most metals' empty p shells aren't projected on, so their neighbours' counts and shares take in part of that weight.", "The d shell of Sc is wide enough to take in part of the neighbours' states, so its weight in the filled states and at the Fermi level can be too high.", "The remaining notes are on the crystal's structure and ground state.", "r²SCAN puts the magnetic metals Cr, Fe and Co too low in energy beside many of their compounds, so one that has been made can seem unstable, most of all where that element is among its competing phases.", "r²SCAN can give a metal moments that are too large, or that the real one lacks, and can choose the wrong order."], "values": {"filled_shells": {"Sc 3d": {"electrons_per_atom": 1.9, "centre_eV": -1.39, "lower_mark_eV": -3.1, "upper_mark_eV": -0.2}, "Co 3d": {"electrons_per_atom": 7.9, "centre_eV": -1.76, "lower_mark_eV": -2.7, "upper_mark_eV": -0.8}, "Ni 3d": {"electrons_per_atom": 8.9, "centre_eV": -2.26, "lower_mark_eV": -3.0, "upper_mark_eV": -1.3}}, "states_at_the_fermi_level_per_eV_per_atom": 0.77, "mean_states_per_eV_per_atom_in_ranges_from_the_fermi_level": {"−1.5 to 0 eV": 1.05, "−0.3 to 0 eV": 0.98, "0 to 0.3 eV": 0.78, "0 to 1.5 eV": 1.05}, "shares_at_the_fermi_level_percent": {"Sc 3d": 68, "Ni 3d": 8, "Co 3d": 4, "the rest": 21}, "states_at_the_fermi_level_per_eV_per_atom_of_its_element": {"Sc 3d": 0.78, "Co 3d": 0.27, "Ni 3d": 0.26}}, "structure": {"cell": {"a": 8.691, "b": 8.779, "c": 8.831}, "sites": [["Sc", "8l", 0, 0.3291, 0.2952], ["Sc", "8m", 0.1756, 0, 0.2618], ["Sc", "8n", 0.1883, 0.2574, 0], ["Co", "2a", 0, 0, 0], ["Co", "2d", 0.5, 0, 0.5], ["Ni", "4e", 0.3478, 0, 0], ["Ni", "4h", 0, 0.126, 0.5]], "relaxed_in": "r²SCAN", "starting_structure": "a calculated one from the Alexandria database"}, "ground_state": {"method": "r²SCAN", "program": "our DFT code", "energy_above_hull_meV_per_atom": 38, "magnetic_order": "antiferromagnetic"}, "notes_on_the_results": {"notes": ["Within 1.5 eV of the Fermi level the density of states, per eV and atom and averaged over about 0.1 eV, is highest (1.79) at +1.30 eV. Within 1.5 eV of the Fermi level it is lowest (0.73) at +0.90 eV."]}, "run_times": {"this_property": ["Our DFT code, r²SCAN single point with density of states (36 atoms, 4×4×4 k-mesh, 8×8×8 k-mesh for the density of states, spin-polarised): 7.8 min on 16 vCPUs (AMD EPYC)."]}}